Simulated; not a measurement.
{"formula": "AgSnSbS4", "space_group": "Imma", "property": "phonon spectrum", "method": {"name": "harmonic phonons by finite displacements in r²SCAN", "program": "Our DFT code for the forces and phonopy 4.13 for the dynamical matrices, with our own scripts for the force constants, their interpolation and the sums", "known_error": "In our tests of r²SCAN, 11 of 136 crystals with a measured structure had an imaginary mode, and in 7 crystals whose lowest mode was at 20i to 73i cm⁻¹, VASP's lay within 9 cm⁻¹ of it. Those tests had phonopy's usual interpolation, and not this one, which hasn't been tested against measurement. It's least sure for the softest sound waves, which it can make too stiff or too soft, above all in layers, chains or molecules."}, "notes": ["The force constants are from frozen waves at 5 distinct wavevectors, on a superlattice that is at least 15 Å across.", "The electrons are smeared by 0.15 eV, which weakens any anomaly that comes from the Fermi surface.", "The zone's boundary is listed only where a wave doubles the cell.", "In a metal an imaginary mode can depend on the functional: in our test on a compound without moments, one of about 70i cm⁻¹ in r²SCAN was a real 75 in PBEsol.", "The k-points can move a metal's low modes far: in our tests a denser mesh raised one by half in one metal, and made a large imaginary one real in another.", "A negative frequency is an imaginary one.", "Wavevectors q are in the reciprocal axes of the conventional cell.", "The values leave out spin–orbit coupling.", "The remaining notes are on the crystal's structure and ground state.", "r²SCAN puts Cu's and Ag's filled d levels too high, so such a compound's gap is typically 0.6 to 1.1 eV too narrow, and can close."], "caution": "Some of these results are doubtful; see the notes after them.", "structure": {"cell": {"a": 7.741, "b": 7.839, "c": 11.047}, "sites": [["Ag", "4e", 0, 0.25, 0.6237], ["Sn", "4c", 0.25, 0.25, 0.25], ["Sb", "4a", 0, 0, 0], ["S", "8h", 0, 0.0237, 0.2504], ["S", "8i", 0.2458, 0.25, 0.0198]], "relaxed_in": "r²SCAN", "starting_structure": "a calculated one from the Alexandria database"}, "values": {"has_imaginary_modes": true, "most_imaginary_frequency_cm-1": -66, "most_imaginary_at": "q = (1/2, 0, 1/2)", "highest_frequency_cm-1": 321, "optical_frequencies_at_gamma_cm-1": [30, 52, 53, 53, 54, 60, 63, 65, 71, 71, 74, 88, 89, 122, 138, 145, 162, 171, 174, 186, 187, 199, 204, 210, 215, 218, 221, 224, 227, 244, 245, 275, 280, 283, 287, 292, 302, 307, 311], "frequencies_at_zone_boundary_cm-1": {"q = (1/2, 0, 1/2)": [-66, 29, 30, 41, 49, 50, 56, 57, 63, 68, 70, 76, 90, 93, 98, 108, 120, 122, 134, 137, 150, 163, 174, 194, 202, 206, 212, 217, 224, 239, 245, 257, 262, 263, 270, 272, 275, 285, 291, 293, 307, 321], "q = (0, 0, 1)": [-49, -38, 37, 48, 52, 52, 60, 63, 63, 65, 75, 77, 79, 93, 102, 105, 109, 110, 113, 144, 144, 154, 168, 182, 198, 205, 231, 231, 237, 239, 250, 257, 258, 260, 272, 279, 289, 290, 292, 292, 302, 307], "q = (0, 1/2, 1/2)": [30, 33, 40, 49, 52, 53, 62, 63, 64, 77, 79, 81, 97, 100, 100, 103, 116, 121, 121, 146, 147, 164, 182, 193, 201, 203, 216, 225, 226, 233, 249, 252, 256, 258, 273, 276, 281, 282, 295, 296, 298, 320], "q = (1/2, 1/2, 0)": [35, 35, 42, 42, 58, 58, 70, 70, 74, 74, 75, 75, 94, 94, 106, 106, 112, 112, 145, 145, 162, 162, 177, 177, 201, 201, 210, 210, 241, 241, 248, 248, 261, 261, 268, 268, 286, 286, 296, 296, 302, 302]}, "dispersion_cm-1": {"(ζ, 0, 0)": {"ζ = 0": [0, 0, 0, 30, 52, 53, 53, 54, 60, 63, 65, 71, 71, 74, 88, 89, 122, 138, 145, 162, 171, 174, 186, 187, 199, 204, 210, 215, 218, 221, 224, 227, 244, 245, 275, 280, 283, 287, 292, 302, 307, 311], "ζ = 1/2*": [-11, 27, 40, 42, 44, 50, 57, 59, 63, 69, 71, 88, 91, 92, 99, 107, 112, 128, 134, 139, 151, 157, 175, 182, 198, 199, 217, 220, 223, 238, 240, 255, 261, 263, 270, 272, 276, 286, 294, 301, 303, 315], "ζ = 1": [-49, -38, 37, 48, 52, 52, 60, 63, 63, 65, 75, 77, 79, 93, 102, 105, 109, 110, 113, 144, 144, 154, 168, 182, 198, 205, 231, 231, 237, 239, 250, 257, 258, 260, 272, 279, 289, 290, 292, 292, 302, 307]}, "(0, ζ, 0)": {"ζ = 0": [0, 0, 0, 30, 52, 53, 53, 54, 60, 63, 65, 71, 71, 74, 88, 89, 122, 138, 145, 162, 171, 174, 186, 187, 199, 204, 210, 215, 218, 221, 224, 227, 244, 245, 275, 280, 283, 287, 292, 302, 307, 311], "ζ = 1/2*": [33, 39, 45, 50, 56, 58, 60, 63, 69, 74, 83, 87, 88, 97, 114, 116, 119, 126, 136, 141, 150, 166, 175, 183, 194, 196, 201, 223, 232, 233, 246, 254, 255, 257, 273, 279, 283, 290, 292, 294, 305, 310], "ζ = 1": [-49, -38, 37, 48, 52, 52, 60, 63, 63, 65, 75, 77, 79, 93, 102, 105, 109, 110, 113, 144, 144, 154, 168, 182, 198, 205, 231, 231, 237, 239, 250, 257, 258, 260, 272, 279, 289, 290, 292, 292, 302, 307]}, "(0, 0, ζ)": {"ζ = 0": [0, 0, 0, 30, 52, 53, 53, 54, 60, 63, 65, 71, 71, 74, 88, 89, 122, 138, 145, 162, 171, 174, 186, 187, 199, 204, 210, 215, 218, 221, 224, 227, 244, 245, 275, 280, 283, 287, 292, 302, 307, 311], "ζ = 1/2*": [-20, 25, 34, 42, 54, 56, 57, 59, 63, 64, 68, 73, 83, 86, 90, 97, 128, 129, 136, 142, 157, 172, 176, 177, 200, 203, 206, 218, 227, 229, 229, 251, 258, 262, 270, 281, 284, 286, 294, 298, 300, 315], "ζ = 1": [-49, -38, 37, 48, 52, 52, 60, 63, 63, 65, 75, 77, 79, 93, 102, 105, 109, 110, 113, 144, 144, 154, 168, 182, 198, 205, 231, 231, 237, 239, 250, 257, 258, 260, 272, 279, 289, 290, 292, 292, 302, 307]}}, "density_of_states": {"bin_width_cm-1": 20, "percent_of_modes": [0, 4, 11, 11, 8, 6, 5, 5, 4, 5, 6, 6, 7, 8, 9, 5, 0], "percent_imaginary": 0.7}, "mean_frequency_cm-1": null, "zero_point_energy_meV_per_atom": null, "vibrational_entropy_J_per_K_mol_atoms": null, "isochoric_heat_capacity_J_per_K_mol_atoms": null}, "ground_state": {"method": "r²SCAN", "program": "our DFT code", "energy_above_hull_meV_per_atom": 45, "magnetic_order": "none"}, "notes_on_the_results": {"notes": ["For the interpolation, each force constant is shared among its pair's periodic images, with weights that fall as the seventh power of their distance, and the shares are then adjusted to meet Born and Huang's conditions of rotational invariance and zero stress. That leaves the modes at the superlattice's own wavevectors as they were calculated.", "The imaginary modes weren't calculated again with more k-points, although too few can make one where the bands are steep.", "There are imaginary modes at 2 of the 5 wavevectors that were calculated. The lowest calculated mode is 66i cm⁻¹ at q = (1/2, 0, 1/2). It has 80% of its kinetic energy on S and 19% on Sb. S moves furthest. So the crystal, as calculated, would distort at 0 K, unless zero-point motion prevents it. Heat can make such a structure stable, which harmonic phonons can't show.", "The sums over the modes don't count as values, since they need every mode to be real. With every imaginary mode, which is 0.7% of all, taken as a real one of the same size, the sums over the zone give a mean frequency of 164 cm⁻¹, a zero-point energy of 30.5 meV per atom, and at 298 K an entropy of 36.7 and a heat capacity of 23.4 J/(K·mol of atoms).", "It's calculated as a metal, without LO–TO splitting, so if the real crystal has a gap, the top of each band of modes may be too low.", "The dispersion's lines are in the reciprocal axes of the conventional cell, and run from Γ up to the wave that doubles the primitive cell. A point with * is interpolated, which is least sure for the lowest branches, and can make a real mode imaginary, or an imaginary one real."]}, "run_times": {"this_property": ["Our DFT code, r²SCAN single point (14 atoms, 128 k-points): 28 s on 4 vCPUs (AMD EPYC).", "Our DFT code, r²SCAN single point, 64 runs: from 16 s (14 atoms, 128 k-points) to 70 s (28 atoms, 64 k-points) on 16 vCPUs (AMD EPYC), summing to 35 min.", "phonopy, phonon spectrum and thermal properties from given force constants (14 atoms): 2 s on 4 vCPUs (AMD EPYC).", "phonopy, phonon spectrum and thermal properties from given force constants (14 atoms): 3 s on 1 vCPU (Intel Xeon).", "phonopy, phonon density of states from given force constants (14 atoms): 1 s on 1 vCPU (Intel Xeon).", "phonopy, phonon dispersion from given force constants (14 atoms): 1 s on 1 vCPU (Intel Xeon).", "Together these used 9.4 vCPU-hours."]}}